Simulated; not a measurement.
{"formula": "SrRh6GeSb3", "space_group": "P-6m2", "property": "orbital make-up of the electronic states", "method": {"name": "r²SCAN, with Löwdin's projections of the states", "program": "our DFT code", "known_error": "In our tests on 61 crystals, our DFT code and VASP agreed within 0.05 eV on a centre and 1 point on a share nine times in ten, but another choice of orbitals often changes a share by 10 to 60% of itself, and typically moves a centre by 0.1 eV, or by 0.3 for an early metal's d and 0.7 for a metal's p."}, "notes": ["Our DFT code projects the states on free atoms' orbitals, made orthogonal by Löwdin's method, and our own script averages over energy, so counts and shares are approximate.", "A shell's centre is the mean energy of the middle 80% of its filled states, over all its element's atoms, and its marks are the means around their 10% and 90% points. Its count includes its share of the bonds, so a formally empty shell has one too.", "Energies are from the Fermi level, and states are counted down to −12 eV, or −17 for Ge 4s, Ge 4p, Sb 5s and Sb 5p. A shell may have gaps between its marks, so its centre is a mean and needn't be a level. Weight in a distant band can pull a mark far out, and the centre too.", "Densities of states are of both spins, and are converged to about 5%, except beside narrow peaks and in dips. Those at the Fermi level are averaged over about 0.1 eV, so beside a steep edge they take in its tail.", "The rest of the states lies in shells that aren't named, such as most elements' outer s, or in no orbital, as between the atoms. Most metals' empty p shells aren't projected on, so their neighbours' counts and shares take in part of that weight.", "The empty d shell of Sr is projected on for the shares, and not for the counts.", "The d shell of Sr is wide enough to take in part of the neighbours' states, so its weight at the Fermi level can be too high.", "These states are calculated without spin–orbit coupling, which would split Sb 5p."], "structure": {"cell": {"a": 7.509, "c": 3.982}, "sites": [["Sr", "1a", 0, 0, 0], ["Rh", "3j", 0.5294, 0.4706, 0], ["Rh", "3k", 0.2088, 0.7912, 0.5], ["Ge", "1c", "1/3", "2/3", 0], ["Sb", "3k", 0.8085, 0.1915, 0.5]], "relaxed_in": "r²SCAN", "starting_structure": "a calculated one from the Open Quantum Materials Database"}, "values": {"filled_shells": {"Rh 4d": {"electrons_per_atom": 8.5, "centre_eV": -2.62, "lower_mark_eV": -4.9, "upper_mark_eV": -1.1}, "Ge 4s": {"electrons_per_atom": 1.4, "centre_eV": -9.62, "lower_mark_eV": -10.4, "upper_mark_eV": -4.0}, "Ge 4p": {"electrons_per_atom": 2.7, "centre_eV": -4.38, "lower_mark_eV": -6.0, "upper_mark_eV": -1.9}, "Sb 5s": {"electrons_per_atom": 1.5, "centre_eV": -10.42, "lower_mark_eV": -12.0, "upper_mark_eV": -5.8}, "Sb 5p": {"electrons_per_atom": 3.3, "centre_eV": -4.26, "lower_mark_eV": -6.3, "upper_mark_eV": -1.4}}, "states_at_the_fermi_level_per_eV_per_atom": 0.44, "mean_states_per_eV_per_atom_in_ranges_from_the_fermi_level": {"−1.5 to 0 eV": 0.8, "−0.3 to 0 eV": 0.4, "0 to 0.3 eV": 0.52, "0 to 1.5 eV": 0.44}, "shares_at_the_fermi_level_percent": {"Rh 4d": 69, "Sb 5p": 17, "Sr 4d": 4, "Ge 4p": 3, "Sb 5s": 2, "Ge 4s": 1, "the rest": 5}, "states_at_the_fermi_level_per_eV_per_atom_of_its_element": {"Sr 4d": 0.21, "Rh 4d": 0.55, "Ge 4s": 0.031, "Ge 4p": 0.15, "Sb 5s": 0.031, "Sb 5p": 0.27}}, "ground_state": {"method": "r²SCAN", "program": "our DFT code", "energy_above_hull_meV_per_atom": 1, "magnetic_order": "none"}, "notes_on_the_results": {"notes": ["Within 1.5 eV of the Fermi level the density of states, per eV and atom and averaged over about 0.1 eV, is highest (2.18) at −1.45 eV. It stays above half of that from −2.33 to −1.18 eV, which reaches beyond those 1.5 eV. Within 1.5 eV of the Fermi level it is lowest (0.31) at +1.00 eV."]}, "run_times": {"this_property": ["Our DFT code, r²SCAN single point with density of states, 2 runs (11 atoms, 324 k-points, 1,700-point k-mesh for the density of states): 32 to 38 s each on 16 vCPUs (AMD EPYC).", "Of these, the runs added for the analysis of the shells (methods run: r²SCAN) used 8.5 vCPU-minutes.", "Of these, the runs added for the analysis of the Fermi level (methods run: r²SCAN) used 10 vCPU-minutes.", "A calculation may also rest on runs that weren't added for it."]}}